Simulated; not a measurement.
{"formula": "TaNb5C4", "space_group": "C2/m", "property": "surface energy and work function", "of": {"face": "(2 0 -1)", "termination": "half a plane of Nb, with 2 C at 1.26 Å beneath it as cut"}, "method": {"name": "r²SCAN on a slab", "program": "dft", "known_error": "In our r²SCAN tests, work functions were 0.2 eV too low on average and up to 0.7 (37 faces of 16 crystals), and five elements' mean surface energies within 21% of measurement; compounds' are untested."}, "notes": ["The surface stress is rough: in our test on one face of a metal, it went from 0.8 to 1.9 N/m with the mesh and the thickness.", "The cut leaves half of one plane on each side, and a face that ends in a whole plane can have very different values.", "The cut breaks 51.3 Nb–Nb (3.06 to 3.25 Å), 15.8 Nb–C (2.21 to 2.23 Å) and 3.9 Ta–Nb (3.13 Å) bonds per nm², for the two new faces together.", "The slab is bare and stoichiometric. A learned potential (PET-OMat) chose its cut and starting positions, from which r²SCAN relaxed it. A reconstruction may have been missed, and no other thickness was tried.", "The values leave out spin–orbit coupling."], "values": {"surface_energy_J_per_m2": 3.24, "work_function_eV": 3.55, "tensile_surface_stress_averaged_over_directions_N_per_m": 2.4, "outer_atoms_move_out_from_slab_middle_A": {"Nb": {"least": -0.26, "greatest": -0.09}}}, "structure": {"cell": {"a": 13.698, "b": 3.128, "c": 6.27, "beta": 103.81}, "sites": [["Ta", "2a", 0, 0, 0], ["Nb", "2c", 0, 0, 0.5], ["Nb", "4i", 0.3333, 0, 0.6725], ["Nb", "4i", 0.3338, 0, 0.155], ["C", "4i", 0.1662, 0, 0.0859], ["C", "4i", 0.4969, 0, 0.7483]], "relaxed_in": "r²SCAN", "starting_structure": "a calculated one from the Alexandria database", "slab": {"atoms": 60, "thickness_A": 15.4, "surface_cell": {"a": 6.26, "b": 8.26, "gamma": 79.1}}}, "ground_state": {"method": "r²SCAN", "program": "dft", "energy_above_hull_meV_per_atom": 56, "magnetic_order": "none"}, "run_times": {"this_property": ["The learned potential PET-OMat, first guess at the structure, which DFT may not use (10 atoms): 13 s on 4 vCPUs (AMD EPYC).", "The learned potential PET-OMat, screening and relaxations of candidate slabs, 4 runs (at most 112 atoms): from 44 s (1 face) to 5.8 min (17 faces) on 16 vCPUs (AMD EPYC), summing to 9.3 min.", "r²SCAN relaxation in a fixed cell (20 atoms, 72 k-points, cell with vacuum, 5 steps): 61 s on 4 vCPUs (Intel Xeon 6975P-C).", "r²SCAN relaxation in a fixed cell, 2 runs (60 atoms, cell with vacuum): 6 s (36 k-points, 6 steps) and 6 s (30 k-points, 7 steps) on one H100 GPU.", "r²SCAN single point, 2 runs: 45 s (20 atoms, 162 k-points, cell with vacuum) and 73 s (10 atoms, 1,620 k-points) on 4 vCPUs.", "r²SCAN single point, 2 runs: 4 s (20 atoms, 819 k-points) and 5 s (60 atoms, 72 k-points, cell with vacuum) on one H100 GPU.", "r²SCAN single point, 2 runs: 55 s (20 atoms, 792 k-points) and 78 s (60 atoms, 63 k-points, cell with vacuum) on 16 vCPUs.", "r²SCAN relaxation in a fixed cell (30 atoms, 72 k-points, cell with vacuum, 6 steps): 52 s on 16 vCPUs (AMD EPYC).", "r²SCAN single point, 2 runs: 19 s (10 atoms, 1,584 k-points) and 63 s (30 atoms, 144 k-points, cell with vacuum) on 16 vCPUs (AMD EPYC).", "Together these used 3.9 vCPU-hours and 21 s of an H100.", "These runs were for 4 cuts of its faces together."]}}